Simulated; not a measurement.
{"film": "borosilicate glass with four B to 15 Si", "guest": "Co", "method": "Plane-wave PAW DFT in our DFT code, at Γ, in fixed periodic cells with one added atom of the guest. Many starts were proposed by a learned potential, and r²SCAN found every structure here, with a cutoff of 330 eV, coarse grids and a held total spin. Energies are single points at those structures, with a free spin and the program's search for lower electronic states, in r²SCAN, r²SCAN+rVV10 and PBEsol at 570 eV, and in HSE06 and DD-PBE0 at 510 eV. (The cutoffs are smooth, and the program's warnings quote their upper ends, 10% higher.) Another method may prefer another site, spin or path than r²SCAN's. DD-PBE0 is PBE0 with 1/ε∞ of exact exchange, here 0.47. A full shell with a wide gap was tested for a magnetic state only in r²SCAN. There is no spin–orbit coupling, and no thermal or zero-point term. A cell's highest filled and lowest empty Kohn–Sham levels are given where they lie at the guest, shifted for its images, which can put them outside the gap.", "cells": "The film is modelled by 5 periodic cells, with no surface, which were chosen from 12 for a low energy and a wide gap. Each was built from chosen groups, with no dangling bond, by Wooten, Winer and Weaire's bond switching on our own rough springs, at a chosen 2.12 g/cm³, so its chemistry is assumed, and a deposited film has more defects. The learned potential PET-MAD-S 1.6 then relaxed each, with or without a brief anneal, and kept whichever of 40 or more local disturbances lowered it, and r²SCAN+rVV10 relaxed it to zero stress. This record uses 2 of them.", "check_against_measurements": "We found no measured energy of solution or charge level to check these against. Ten ions' bonds in silica, two silicate glasses and As₂Se₃ were a mean of 3.7% from those in X-ray absorption, and mostly too long, which missed our mark of 3%. The measured ions have compensating charges nearby, which these lack, and six are in a glass of another composition.", "known_errors": "Cells scatter by a median 0.14 eV, and in 10 trials another seed's first search moved the stablest energy by a mean of 0.15 eV (each about 6% of a typical one), and at worst by 0.65 eV. In cells four times as large, 9 energies at charge +1 moved by a mean of 0.02 eV (about 1%), 16 at +2 by 0.10 eV (2%), and 10 at higher charges by 0.25 eV (5%), and at worst by 0.53 eV. About a tenth of charged sites have a potential that is centred away from the guest, and can be further off. VASP's r²SCAN, at the same structures, differed from 21 energies of solution by a mean of 0.04 eV (1.5%). A search twice as hard found a site over 0.1 eV lower for 16 of 81 charges, and ended that much higher for 3. Real films have rarer and deeper sites, and other defects, than a few small cells do, and their density may differ.", "film_alone": {"atoms_in_a_cell": {"Si": 30, "B": 8, "O": 72}, "density_g_per_cm3": 2.11, "r²SCAN_permittivity_at_Γ_as_a_median_of_three_cells": {"static": 3.62, "optical": 2.11}, "gap_at_Γ_eV": {"r²SCAN": 6.36, "r²SCAN+rVV10": 6.22, "PBEsol": 5.68, "HSE06": 7.48, "DD-PBE0": 10.54}}, "definitions": "An energy of solution is that of moving one atom from its own crystal (ferromagnetic hcp Co, relaxed in each semilocal method on a dense mesh), or from the vacuum, to the lowest site found in a cell. Any electrons go to or from the middle of that method's gap. A real contact sets another Fermi level, and each eV higher adds the charge × 1 eV, so a negative energy needn't mean that the metal dissolves. A charge is the whole cell's, and needn't be the guest's oxidation state. Its images are corrected by Kumagai and Oba's scheme. Charges from −1 to +3 were tried. A learned potential relaxed over 100 starts in a cell, in its voids and its bonds, and at each charge r²SCAN relaxed the lowest few and some others. The guest replaces no atom, so a slow reaction with the film could end lower. A charge has values only if r²SCAN leaves no loose electron, hole or spin in the film in at least half of the cells, though the film's own bonds may take up or give a pair of electrons. A level under 0 or over the gap lies in a band. Two of the film's atoms count as bonded up to 0.33 Å over their covalent radii's sum, unless both are Si, Ge, B or P and they share two or more N, O or C neighbours. A bond is listed as broken or made only if their distance also changes by over 0.5 Å, and a metal's contacts with metals, Si or Ge aren't listed.", "stablest_charge_at_mid-gap": {"r²SCAN": "+1", "r²SCAN+rVV10": "+1", "PBEsol": "+1", "HSE06": "+1", "DD-PBE0": "+1"}, "its_mean_energy_of_solution_eV": {"from_its_crystal": {"r²SCAN": 2.66, "r²SCAN+rVV10": 2.6, "PBEsol": 3.7}, "from_the_free_atom": {"r²SCAN": -1.97, "r²SCAN+rVV10": -2.29, "PBEsol": -2.12, "HSE06": -1.7, "DD-PBE0": -1.72}}, "references'_moments_μB": {"the_free_atom": 3.0, "an_atom_of_its_crystal": {"r²SCAN": 1.8, "r²SCAN+rVV10": 1.7, "PBEsol": 1.6}}, "mean_charge_levels_over_the_valence_edge_eV": {"r²SCAN": {"+2/+1": 1.67, "+1/0": 4.01, "0/−1": 4.65}, "r²SCAN+rVV10": {"+2/+1": 1.68, "+1/0": 4.01, "0/−1": 4.63}, "PBEsol": {"+2/+1": 1.31, "+1/0": 3.27, "0/−1": 4.31}, "HSE06": {"+2/+1": 2.73, "+1/0": 5.05, "0/−1": 5.61}, "DD-PBE0": {"+2/+1": 5.06, "+1/0": 7.2, "0/−1": 7.79}}, "methods_agree_on": {"the_stablest_charge": true, "the_sign_from_its_crystal": true, "the_sign_from_the_free_atom": true}, "by_charge": {"−1": {"mean_from_its_crystal_eV": {"r²SCAN": 4.96, "r²SCAN+rVV10": 5.01, "PBEsol": 5.61}, "mean_from_the_free_atom_eV": {"r²SCAN": 0.33, "r²SCAN+rVV10": 0.12, "PBEsol": -0.21, "HSE06": 1.48, "DD-PBE0": 2.73}, "r²SCAN_lowest_sites": {"cell 1": {"from_its_crystal_eV": 4.91, "charge_correction_in_that_eV": 0.41, "film's_bonds_changed": {"broken": {"Si–O": 1}}, "neighbours_Å": "O 1.89, Si 2.21, O 2.50, O 2.51", "guest's_Bader_charge_e": 0.44, "cell's_moment_μB": 2.0, "guest's_Hirshfeld_moment_μB": 1.93, "highest_filled_level": {"over_the_film's_valence_edge_eV": 5.31, "share_on_the_guest": 0.85}, "atoms_within_3.6_Å_of_the_guest_xyz": "O 0.21 -1.79 -0.55; Si 1.09 1.45 1.26; O -1.07 0.58 -2.18; O -2.37 0.78 -0.24; Si 1.05 -2.66 0.46; B -2.28 0.87 -1.61; O 0.64 -2.50 2.04; O 1.37 1.03 2.87; O 2.66 1.88 0.79; O 0.52 3.01 1.58; Si -2.75 1.86 0.94"}, "cell 2": {"from_its_crystal_eV": 5.01, "charge_correction_in_that_eV": 0.39, "film's_bonds_changed": {"broken": {"Si–O": 1}, "made": {"B–O": 1}}, "neighbours_Å": "O 2.07, O 2.10, Si 2.20", "guest's_Bader_charge_e": 0.41, "cell's_moment_μB": 2.0, "guest's_Hirshfeld_moment_μB": 1.94, "highest_filled_level": {"over_the_film's_valence_edge_eV": 5.08, "share_on_the_guest": 0.95}, "atoms_within_3.6_Å_of_the_guest_xyz": "O -1.04 -1.75 0.38; O -1.56 -0.29 -1.37; Si 1.19 1.57 -0.98; B -1.87 -1.72 -0.87; O -2.01 1.49 1.75; B -1.19 -2.37 1.59; O 0.72 1.76 -2.60; Si -2.46 0.98 -1.85; O -0.78 -1.65 2.68; O 2.83 1.27 -1.24; O 1.26 3.17 -0.49; O -2.68 2.10 -0.66; O -1.43 -2.69 -1.81; O 3.35 -1.17 -0.27; O 0.32 2.57 2.49"}}}, "0": {"mean_from_its_crystal_eV": {"r²SCAN": 3.49, "r²SCAN+rVV10": 3.5, "PBEsol": 4.14}, "mean_from_the_free_atom_eV": {"r²SCAN": -1.14, "r²SCAN+rVV10": -1.39, "PBEsol": -1.69, "HSE06": -0.39, "DD-PBE0": 0.21}, "r²SCAN_lowest_sites": {"cell 1": {"from_its_crystal_eV": 3.38, "film's_bonds_changed": {"broken": {"Si–O": 1}}, "neighbours_Å": "O 1.82, O 2.20, O 2.22, Si 2.35", "guest's_Bader_charge_e": 0.9, "cell's_moment_μB": 3.0, "guest's_Hirshfeld_moment_μB": 2.6, "highest_filled_level": {"over_the_film's_valence_edge_eV": 2.23, "share_on_the_guest": 0.36}, "lowest_empty_level": {"over_the_film's_valence_edge_eV": 4.28, "share_on_the_guest": 0.77}, "atoms_within_3.6_Å_of_the_guest_xyz": "O 0.42 -1.75 -0.25; O -0.87 0.47 -1.97; O -2.13 0.62 -0.04; Si 1.29 1.31 1.47; B -2.11 0.76 -1.41; Si 1.25 -2.73 0.70; Si -2.60 1.70 1.15; O 1.42 0.72 2.99; O 0.69 2.83 1.75; O 2.83 1.64 0.98; O -1.60 2.94 0.99; O 0.83 -2.60 2.27; Si -0.27 1.18 -3.36"}, "cell 2": {"from_its_crystal_eV": 3.59, "film's_bonds_changed": {"broken": {"Si–O": 1}}, "neighbours_Å": "O 1.77, O 2.03, Si 2.14, O 2.23", "guest's_Bader_charge_e": 0.53, "cell's_moment_μB": 1.0, "guest's_Hirshfeld_moment_μB": 1.07, "highest_filled_level": {"over_the_film's_valence_edge_eV": 3.28, "share_on_the_guest": 0.87}, "lowest_empty_level": {"over_the_film's_valence_edge_eV": 5.55, "share_on_the_guest": 0.5}, "atoms_within_3.6_Å_of_the_guest_xyz": "O -0.84 -0.35 -1.52; O 1.24 0.56 1.51; Si -0.88 1.93 0.29; O 0.70 -2.11 -0.20; B 0.57 1.48 2.37; O -0.47 -1.81 2.19; O -0.41 2.27 1.88; Si 0.33 -2.84 1.22; O -0.13 3.04 -0.67; Si -1.85 0.16 -2.62; Si 2.89 0.34 1.43; O 3.21 0.54 -0.12; O -2.48 2.31 0.20; Si 1.89 -2.58 -1.25; O 2.21 -1.45 -2.33"}}}, "+1": {"mean_from_its_crystal_eV": {"r²SCAN": 2.66, "r²SCAN+rVV10": 2.6, "PBEsol": 3.7}, "mean_from_the_free_atom_eV": {"r²SCAN": -1.97, "r²SCAN+rVV10": -2.29, "PBEsol": -2.12, "HSE06": -1.7, "DD-PBE0": -1.72}, "r²SCAN_lowest_sites": {"cell 1": {"from_its_crystal_eV": 2.67, "charge_correction_in_that_eV": 0.43, "film's_bonds_changed": "none", "neighbours_Å": "O 1.92, O 1.96, O 2.35", "guest's_Bader_charge_e": 0.79, "cell's_moment_μB": 2.0, "guest's_Hirshfeld_moment_μB": 1.94, "highest_filled_level": {"over_the_film's_valence_edge_eV": 2.06, "share_on_the_guest": 0.88}, "lowest_empty_level": {"over_the_film's_valence_edge_eV": 4.57, "share_on_the_guest": 0.83}, "atoms_within_3.6_Å_of_the_guest_xyz": "O -0.79 1.52 -0.87; O 0.80 -1.68 0.61; O 1.28 0.44 1.92; Si 1.68 -1.15 1.92; B -2.03 1.94 -0.30; O -2.14 1.87 1.05; B 0.69 -3.02 0.15; Si -0.14 2.32 -2.21; O 1.43 2.01 -2.28; O -0.53 -3.43 -0.20; O 2.98 -0.07 -1.88; O 0.33 2.86 2.14; Si 1.54 1.92 2.63"}, "cell 2": {"from_its_crystal_eV": 2.66, "charge_correction_in_that_eV": 0.44, "film's_bonds_changed": "none", "neighbours_Å": "O 2.04, O 2.06, O 2.20, O 2.32", "guest's_Bader_charge_e": 0.81, "cell's_moment_μB": 2.0, "guest's_Hirshfeld_moment_μB": 1.92, "highest_filled_level": {"over_the_film's_valence_edge_eV": 2.51, "share_on_the_guest": 0.94}, "atoms_within_3.6_Å_of_the_guest_xyz": "O 1.34 0.38 1.49; O -1.10 0.63 -1.63; O 0.76 -1.84 -0.94; O -1.69 1.46 0.63; Si -1.71 1.98 -0.89; Si 2.58 -0.75 1.55; Si 1.01 -2.94 0.29; Si 0.95 1.57 2.60; O 1.84 -2.18 1.45; Si -0.78 0.41 -3.25; O -0.61 1.51 2.95; Si 0.55 -2.24 -2.54; O -0.70 3.20 -1.10; O -0.19 -1.06 -3.33; Si -1.91 2.05 2.14; O -0.40 -3.41 0.89; O 3.53 -0.52 0.28"}}}, "+2": {"mean_from_its_crystal_eV": {"r²SCAN": 4.17, "r²SCAN+rVV10": 4.03, "PBEsol": 5.23}, "mean_from_the_free_atom_eV": {"r²SCAN": -0.46, "r²SCAN+rVV10": -0.86, "PBEsol": -0.59, "HSE06": -0.69, "DD-PBE0": -1.51}, "r²SCAN_lowest_sites": {"cell 1": {"from_its_crystal_eV": 4.15, "charge_correction_in_that_eV": 1.72, "film's_bonds_changed": "none", "neighbours_Å": "O 2.06, O 2.06, O 2.08, O 2.12, O 2.18, O 2.37", "guest's_Bader_charge_e": 1.4, "cell's_moment_μB": 3.0, "guest's_Hirshfeld_moment_μB": 2.66, "lowest_empty_level": {"over_the_film's_valence_edge_eV": 0.85, "share_on_the_guest": 0.87}, "atoms_within_3.6_Å_of_the_guest_xyz": "O 0.14 0.25 -2.04; O -0.87 -1.71 0.75; O 1.45 1.32 0.72; O -1.00 1.47 1.15; O 1.06 -1.85 -0.44; O -2.09 -0.43 -1.03; B 0.05 -2.59 0.15; Si 0.41 1.91 1.89; Si -2.45 -1.48 0.19; Si -1.45 -0.04 -2.50; B -1.78 2.30 0.30; O -1.23 2.57 -0.90; Si 1.72 0.17 -2.57; O 2.61 0.99 -1.52; Si 2.61 2.00 -0.27; B 1.86 -2.30 -1.54; O 0.60 1.10 3.25; O 2.14 -1.39 -2.49"}, "cell 2": {"from_its_crystal_eV": 4.18, "charge_correction_in_that_eV": 1.76, "film's_bonds_changed": "none", "neighbours_Å": "O 2.02, O 2.09, O 2.09, O 2.14, O 2.24", "guest's_Bader_charge_e": 1.43, "cell's_moment_μB": 3.0, "guest's_Hirshfeld_moment_μB": 2.7, "lowest_empty_level": {"over_the_film's_valence_edge_eV": 0.48, "share_on_the_guest": 0.88}, "atoms_within_3.6_Å_of_the_guest_xyz": "O -1.95 0.52 -0.16; O -0.37 -1.98 0.56; O 1.80 0.90 0.56; O 1.08 -1.24 -1.37; O 0.12 0.47 2.18; Si 0.84 -2.60 -0.45; Si 1.77 0.54 2.19; Si -2.20 1.87 0.85; O -1.43 0.28 -2.66; B 2.79 1.34 -0.35; O -1.09 2.90 0.30; Si -2.70 0.33 -1.68; B -0.86 1.04 3.03; O 2.95 0.59 -1.46; Si 2.49 -0.76 -2.19; Si -0.69 -2.64 2.08; O -1.98 1.48 2.40; O 2.41 -0.91 2.38; O 2.14 -2.75 0.48"}}}}, "charges_with_no_value": {"+3": "In r²SCAN a hole lies in the film, or in a new bond between its anions, in most or all of the cells."}, "doubts": ["Some of these results are doubtful; see the notes after them."], "notes_on_the_results": {"doubts": ["At charge 0, the cells' sites rank quite differently in PBEsol and DD-PBE0 than in r²SCAN, so the mean there is probably too high, and its levels unsure."]}, "run_times": ["the guest's starting places, by geometry alone, 2 runs: 13 s each on 4 vCPUs (AMD EPYC).", "relaxations with a learned potential, and not DFT, 20 runs (111 atoms): 6 to 31 s each on one shared H100.", "relaxations at each charge, in r²SCAN at the searches' cutoff, in our DFT code, 2 runs (111 atoms): 8,249 to 13,366 s each on 16 vCPUs (Intel Xeon).", "single points in r²SCAN, then r²SCAN+rVV10, then PBEsol, with the search for lower states, in our DFT code, 10 runs (110 to 111 atoms): 58 to 1,015 s each on 8 vCPUs (AMD EPYC, Intel Xeon).", "single points in HSE06, then DD-PBE0, with the search for lower states, in our DFT code, 2 runs (110 atoms): 16 to 19 s each on one H200.", "relaxations at each charge, in r²SCAN at the searches' cutoff, in our DFT code (111 atoms): 2,245 s on 4 vCPUs (Intel Xeon).", "single points in HSE06, then DD-PBE0, with the search for lower states, in our DFT code, 3 runs (111 atoms): 966 to 2,483 s each on 16 vCPUs (AMD EPYC, Intel Xeon).", "single points in HSE06, then DD-PBE0, with the search for lower states, in our DFT code, 5 runs (111 atoms): 45 to 65 s each on one H100.", "relaxations of the film with the guest taken out, in r²SCAN at the searches' cutoff, in our DFT code, 2 runs (110 atoms): 1,242 to 1,570 s each on 4 vCPUs (Intel Xeon).", "the free atom in r²SCAN, in our DFT code (1 atoms): 367 s on 8 vCPUs (AMD EPYC).", "the free atom in r²SCAN+rVV10, in our DFT code (1 atoms): 169 s on 8 vCPUs (AMD EPYC).", "the free atom in PBEsol, in our DFT code (1 atoms): 37 s on 8 vCPUs (AMD EPYC).", "the free atom in HSE06, in our DFT code (1 atoms): 197 s on 8 vCPUs (AMD EPYC).", "the free atom in DD-PBE0, in our DFT code (1 atoms): 242 s on 8 vCPUs (AMD EPYC).", "the guest's own crystal, relaxed in r²SCAN, in our DFT code (2 atoms): 24 s on 8 vCPUs (AMD EPYC).", "the guest's own crystal, relaxed in r²SCAN+rVV10, in our DFT code (2 atoms): 17 s on 8 vCPUs (AMD EPYC).", "the guest's own crystal, relaxed in PBEsol, in our DFT code (2 atoms): 10 s on 8 vCPUs (AMD EPYC)."]}